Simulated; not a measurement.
{"film": "amorphous In–Ga oxide (In:Ga = 1:1)", "defect": "one added H", "method": "Plane-wave PAW DFT in VASP 6.6.1, with the potentials In_d, Ga_d_GW, Zn, O and H, at 450 eV, in a periodic amorphous cell of about 72 metal atoms, made self-consistent at the one k-point (¼, ¼, ¼). Each run begins with a rough one in PBEsol, which in a charged cell gives a BRMIX warning, as it starts from neutral atoms. Every run is a single point at a structure that r²SCAN relaxed in our DFT code, in a cell that a learned potential had quenched. A defect's structure is a minimum from a search about one site. It needn't be the lowest there, nor its charge the stable one. The cell has one defect for about 100 O, and a uniform background cancels any charge. Its O are matched to the perfect film's by the least movement, which also names any vacant site, and a distance from the defect is from the nearest of that site and its H. r²SCAN and LAK are meta-GGAs, and HSE06 is a screened hybrid. A shift is a core electron's binding energy, as XPS sees it, less its element's mean in the perfect cell. An initial-state shift has no hole, and is that of the depth of r²SCAN's 1s level, for the metals too. A shift with the hole comes from the cost in total energy of taking an electron from one atom's O 1s, In 3d, Ga 2p or Zn 2p shell and out of the cell, while the valence electrons relax, without spin, and the atoms and the other core electrons are held. That cost less the 1s level's depth is set against its mean over eight O, or two atoms of that metal, drawn at random from the perfect cell, and the difference is added to the initial-state shift. A defect's cell is aligned with the perfect one on the levels of the half of the atoms that lie furthest from the defect. The atoms described are any hydroxyl's O, the nearest metal to any H on metal and, where electrons are trapped, the nearby metal or pair of metals whose spheres gain most s electrons in r²SCAN. Beside an H, those must also match the metals that hold the electrons in our DFT code. If that leaves no O or no metal, the most changed one is added, which is that within 4 Å whose 1s level the defect moves most, up or down. In, Ga and Zn count as bonded to O within 2.65, 2.35 and 2.5 Å, and to H within 2.45, 2.2 and 2.25, and H to O within 1.3.", "film's_making": "The film is modelled by 8 cubic, periodic and stoichiometric cells of 180 atoms, with no surface and no hydrogen of their own. A learned potential cooled each from a melt, at 10 K/ps from 1,900 to 700 K, at no pressure. r²SCAN relaxed the cells to zero pressure, though a cube keeps a shear stress of about 1 GPa, and aged them: it put a vacancy (neutral, and +2) or a proton at each O, or a hydride beside each metal atom, relaxed, undid that and relaxed again, and kept any form that was over 0.04 eV lower with no O–O or metal–metal bond. A wider search can still find lower ones. A sputtered or ALD film isn't made so, and its structure may differ.", "known_errors": "An initial-state shift can have the wrong sign beside a defect: in our first 450 or so defects, r²SCAN's hole added 0.4 to 1.0 eV at a hydroxyl, and took 0.3 to 1.0 eV from a metal with trapped electrons, 0.2 ± 0.1 from a hydride's metal and 0.1 ± 0.2 from an O beside a vacancy. Beside a charged defect that was alone, with no free carriers, the shifts would be roughly 0.2 eV higher for each positive charge and lower for each negative one, which can be 100% of them, and that isn't added. The few drawn atoms leave the zero of the shifts with a hole unsure by about 0.04 eV, or 8% of a shift of 0.5 eV. In five defects' cells, a cutoff of 600 eV or four k-points moved r²SCAN's shifts by at most 0.01 eV, or 2% of their mean size. Between gases, such shifts were within about 5% of those of PySCF with all electrons, though each metal had only two or three gases. No larger cell was tried, and no second code has repeated a film.", "lab_check": "Against hydroxyls' measured O 1s shifts in eight crystalline hydroxides and oxyhydroxides, r²SCAN's were 14% (0.16 eV) off on average, mostly too small, which passes our bar of 25%. LAK's and HSE06's were 12% off. In amorphous InGaZnO₄, ZnGa₂O₄ and ZnAl₂O₄, seven separations of O 1s from a metal's line, less the same in that metal's own oxide, were 92% (0.23 eV) off in r²SCAN, which misses that bar, though the sources themselves scatter by 0.1 to 0.3 eV. The shifts of metal–metal bonds in GaSe and InSe had the right sign and were 33% too small, but are too few for a test. No shift at a vacancy or a hydride was checked.", "series": "XPS shifts: added H atoms in amorphous In–Ga oxide (In:Ga = 1:1)", "cell": {"name": "cell 5, site 135", "atoms_with_no_defect": "In36 Ga36 O108", "side_Å": 13.21, "film's_density_g/cm³": 6.02}, "charge": "−1", "hydrogen_is": "a hydroxyl", "atoms_within_4_Å_of_the_defect_or_described_below,_by_their_numbers_in_this_cell,_xyz_in_Å": "H 180: 0.00 0.00 0.00; O 145: 0.20 0.99 -0.15; O 164: -0.45 -1.44 -0.29; Ga 61: 0.11 -1.35 -2.07; In 17: 2.33 0.78 -0.62; O 156: 2.33 -0.72 0.81; In 9: -1.73 1.57 -1.33; In 5: -0.22 2.19 1.58; In 30: -2.59 -0.90 -0.41; O 117: 1.70 -0.46 -2.25; O 170: -0.39 -1.18 2.58; Ga 70: 1.42 -0.79 2.41; Ga 41: -0.68 -2.72 1.26; O 135: -0.97 -0.03 -2.93; O 154: 1.27 1.11 2.62; O 169: -2.03 2.55 0.57; O 165: -0.28 2.86 -2.18; O 151: -2.58 -2.34 1.10; O 176: 1.26 -2.99 1.70; O 85: 3.08 2.38 0.47", "about_this_form": ["In r²SCAN this form's highest filled level lies over the conduction edge or within 0.3 eV of it, so in a larger cell the band may take its electrons.", "Its H is bonded as at charge +1, and metals nearby trap the two further electrons. Except in Ga-rich films with no In, such forms nearly always lie over their site's form at +1 in HSE06, even with the Fermi level at the conduction edge.", "The film doesn't go back once this defect is undone, so its changes include a lasting rearrangement."], "atoms": [{"line": "O 1s of atom 145", "is": "a hydroxyl's O", "neighbours_(and_how_many_O_each_metal_has)": "In at 2.14 Å (5 O), In at 2.19 Å (5 O), In at 2.34 Å (5 O); H at 1.020 Å", "from_the_defect_Å": 1.02, "in_the_perfect_film": "In at 2.09 Å (5 O), In at 2.10 Å (6 O), In at 2.16 Å (5 O)", "moved_from_there_Å": 0.86, "initial-state_shift_in_r²SCAN_eV": 0.7, "of_which_the_change_from_the_perfect_film_eV": 1.15, "shift_with_the_hole_eV": {"r²SCAN": 1.0, "LAK": 1.09, "HSE06": 0.98}}, {"line": "In 3d of atom 9", "is": "a metal with a share of the trapped electrons", "neighbours": "O at 2.12, 2.16, 2.19, 2.34 and 2.38 Å; nearest metal In at 2.77 Å", "from_the_defect_Å": 2.69, "in_the_perfect_film": "O at 2.10, 2.12, 2.13, 2.19, 2.22 and 2.45 Å; nearest metal Ga at 3.02 Å", "moved_from_there_Å": 0.45, "s_electrons_gained_in_r²SCAN": 0.12, "initial-state_shift_in_r²SCAN_eV": 0.41, "of_which_the_change_from_the_perfect_film_eV": 0.39, "shift_with_the_hole_eV": {"r²SCAN": -0.29, "LAK": -0.29, "HSE06": -0.34}}, {"line": "In 3d of atom 30", "is": "a metal with a share of the trapped electrons", "neighbours": "O at 2.08, 2.10, 2.15 and 2.20 Å; nearest metal In at 2.77 Å", "from_the_defect_Å": 2.77, "in_the_perfect_film": "O at 2.05, 2.09, 2.11, 2.15 and 2.21 Å; nearest metal Ga at 3.04 Å", "moved_from_there_Å": 0.23, "s_electrons_gained_in_r²SCAN": 0.09, "initial-state_shift_in_r²SCAN_eV": 0.31, "of_which_the_change_from_the_perfect_film_eV": 0.44, "shift_with_the_hole_eV": {"r²SCAN": -0.35, "LAK": -0.4, "HSE06": -0.39}}], "other_atoms_within_4_Å": {"columns": "the atom (and its neighbours), its distance from the defect in Å, its initial-state shift in r²SCAN, and the change in that from the perfect film, in eV", "rows": ["O 164 (InGa2) 1.54 -0.03 0.23", "Ga 61 (4 O) 2.47 0.11 0.24", "In 17 (5 O) 2.54 0.06 0.36", "O 156 (In2Ga) 2.57 -0.32 0.24", "In 5 (5 O) 2.71 -0.01 0.21", "O 117 (In2Ga, was In3Ga) 2.86 0.11 0.02", "O 170 (Ga3) 2.87 0.33 0.21", "Ga 70 (5 O) 2.91 0.01 0.23", "Ga 41 (6 O) 3.08 -0.12 0.34", "O 135 (In3Ga) 3.09 0.36 0.52", "O 154 (In2Ga) 3.12 -0.06 0.12", "O 169 (In2Ga) 3.31 -0.04 0.08", "O 165 (In3Ga, was InGa2) 3.60 0.20 0.67", "O 151 (In2Ga) 3.65 -0.39 0.34", "O 176 (InGa3) 3.67 -0.20 0.24", "O 85 (In3) 3.92 0.03 0.30"]}, "initial-state_shifts_in_r²SCAN_of_the_cell's_107_O_other_than_a_hydroxyl's": {"mean_change_from_the_perfect_film_of_the_11_within_4_Å_eV": 0.27, "greatest_eV": {"here": 1.03, "at_the_same_sites_in_the_perfect_film": 0.98}, "number_over_+0.8_eV": {"here": 1, "at_the_same_sites_in_the_perfect_film": 2}}, "rough_addition_to_the_shifts_beside_the_defect_if_it_were_alone,_with_no_background_or_free_carriers,_as_a_point_charge_in_the_film's_calculated_static_permittivity_eV": -0.2, "mean_seconds_for_one_hole_on_16_vCPUs,_with_the_last_two_starting_from_r²SCAN's_orbitals": {"the start in PBEsol": 286, "r²SCAN": 457, "LAK": 644, "HSE06": 3041}, "run_times": ["r²SCAN ground state, with core levels and field gradients, in VASP, 2 runs (180 to 181 atoms): 719 to 792 s each on 16 vCPUs (AMD EPYC, Intel Xeon).", "single points with a core hole in r²SCAN, then LAK, then HSE06, in VASP, 3 runs (181 atoms): 3,985 to 4,833 s each on 16 vCPUs (AMD EPYC).", "LAK ground state, with core levels and field gradients, in VASP (181 atoms): 950 s on 16 vCPUs (AMD EPYC).", "HSE06 ground state, with core levels and field gradients, in VASP (181 atoms): 3,084 s on 16 vCPUs (AMD EPYC)."]}